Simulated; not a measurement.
{"formula": "Cs2Bi2USe6", "space_group": "C2/m", "property": "relaxed structure and formation energy", "method": {"name": "r²SCAN+rVV10", "program": "dft", "known_error": "On compounds of Pa to Cm in our tests, with or without rVV10, it missed over 50 measured formation enthalpies by 0.07 to 0.08 eV per atom and 147 volumes by 2.2% on average. Its competing phases and elements may have used any of our builds. Put on one zero, their energies agreed within 0.13 meV per atom in nine of ten, but about one magnetic run in fifty ended in another state."}, "notes": ["A learned potential took the relaxation's first steps, and DFT finished it. No distortion of lower symmetry was looked for, except any that an order of spins or orbitals brings, so the crystal may be unstable against one.", "The values with spin–orbit coupling rest on a further run, with no atom moved and the spins started along c. All the others leave it out. With Pa to Cm we haven't tested the coupling's effect on the formation energy against measurement, and it can differ much between functionals and between programs.", "The hull is built from a list of measured and predicted phases of these elements, in the same method. Most of those were relaxed by a learned potential and then loosely by DFT, which in a few left the potential's cell as it was.", "In our tests the cohesive energies of Th to Cm missed by up to 1 eV per atom.", "Without spin–orbit coupling, which lowers free atoms of Tl, Pb, Bi and Po, the cohesive energy is too high.", "A label such as Se1 counts that element's sites, in the structure's order.", "The formation energy is relative to bcc Cs, rhombohedral Bi, α-U and trigonal Se.", "Our list of phases has no other structure of this formula, so none was compared.", "A partly filled 5f shell has several states in r²SCAN, and a calculation can end in one that is up to 0.1 eV per atom above the lowest, with another gap and another ranking of the magnetic orders.", "The moments on uranium are the spins alone, without the orbital moment, which opposes the spin and is usually as large or larger. The real moments on uranium, and their order, may be quite different, or they may vanish.", "Uranium has no stable isotope, so this crystal is radioactive.", "Its gap is called direct or indirect in the zone of the magnetic cell, which is twice as large as the crystal's primitive cell and folds its bands. r²SCAN puts the filled 5f levels of uranium too high and the empty ones too low, so the real gap may be much wider than r²SCAN's.", "Its band edges weren't searched for again with spin–orbit coupling, so its gap with that may be too wide. Its two gaps alone don't show whether spin–orbit coupling has inverted the bands.", "With spin–orbit coupling a gap in r²SCAN+rVV10 is usually too narrow, unless the bands are inverted, so it needn't be nearer the real one than the gap without.", "r²SCAN+rVV10 can choose the wrong magnetic order, or give one to a crystal that really has none."], "structure": {"cell": {"a": 7.329, "b": 12.641, "c": 8.849, "beta": 106.53}, "sites": [["Cs", "4g", 0, 0.1699, 0], ["Bi", "4h", 0, 0.3315, 0.5], ["U", "2c", 0, 0, 0.5], ["Se", "4i", 0.2595, 0, 0.3132], ["Se", "8j", 0.2294, 0.1611, 0.6896]], "relaxed_in": "r²SCAN+rVV10", "before_relaxation": {"source": "a calculated one from the Alexandria database", "space_group": "C2/m", "cell": {"a": 7.423, "b": 12.804, "c": 8.977, "beta": 106.64}, "sites": [["Cs", "4g", 0, 0.1705, 0], ["Bi", "4h", 0, 0.3311, 0.5], ["U", "2c", 0, 0, 0.5], ["Se", "4i", 0.2546, 0, 0.3157], ["Se", "8j", 0.226, 0.1608, 0.6863]]}}, "values": {"formation_energy_eV_per_atom": -1.104, "energy_above_hull_meV_per_atom": 0, "cohesive_energy_eV_per_atom": 3.73, "band_gap_eV": 1.05, "gap_is_direct": true, "least_direct_gap_eV": 1.05, "density_g_per_cm3": 5.9, "volume_Å3_per_atom": 35.72, "magnetic_order": "antiferromagnetic", "kind_of_order_is_decided_in_this_method": true, "net_moment_μB_per_formula_unit": 0.0, "formation_energy_with_spin_orbit_eV_per_atom": -1.048, "band_gap_with_spin_orbit_eV": 0.64, "dimensions_of_bonding": 3, "is_polar": false, "nearest_neighbours_Å": {"U–Se": 2.85, "Bi–Se": 2.94, "Cs–Se": 3.59}, "neighbours": {"Cs": "6 Se (2 at 3.59, 2 at 3.60 and 2 at 3.61 Å)", "Bi": "6 Se (2 at 2.94 and 4 at 2.95 Å) [BiSe₆ octahedron, angles 85 to 94°]", "U": "6 Se (2 at 2.85 and 4 at 2.86 Å) [USe₆ octahedron]", "Se1": "1 U at 2.85 Å, 2 Bi at 2.95 Å and 2 Cs at 3.59 Å", "Se2": "1 U at 2.86 Å, 2 Bi at 2.94 and 2.95 Å and 2 Cs at 3.60 and 3.61 Å"}, "lowest_mixture_of_other_formulas": [{"formula": "Cs2Bi4Se7", "space_group": "P2_1/m", "share_of_atoms": 0.591, "formation_energy_eV_per_atom": -0.76, "structure_is_from": "the Materials Project"}, {"formula": "Cs2U2Se5", "space_group": "Cmce", "share_of_atoms": 0.409, "formation_energy_eV_per_atom": -1.59, "structure_is_from": "Alexandria"}], "energy_above_that_mixture_meV_per_atom": -4}, "notes_on_the_results": {"notes": ["Through its 6 Se, Bi shares edges with 3 Bi and 3 U. Through its 6 Se, U shares edges with 6 Bi. That count leaves out Cs.", "The relaxed crystal is itself among the listed phases, one from Alexandria.", "The spins lie 7.3 Å or more apart and hardly couple, so they would be paramagnetic at all but the lowest temperatures."]}, "run_times": {"relaxation_and_ground_state": ["The learned potential PET-OMat, first guess at the structure, which DFT may not use (11 atoms): 9 s on 4 vCPUs (AMD EPYC).", "r²SCAN+rVV10 single point, 5 runs (11 atoms): from 16 s (32 k-points, light settings) to 32 s (32 k-points, spin-polarised, light settings) on 4 vCPUs (Intel Xeon), summing to 2.4 min.", "r²SCAN+rVV10 single point, 8 runs (spin-polarised): from 10 s (11 atoms, 42 k-points, light settings) to 52 s (11 atoms, 128 k-points) on 16 vCPUs, summing to 3.0 min.", "r²SCAN+rVV10 relaxation, 4 runs (spin-polarised): from 2.1 min (11 atoms, 120 k-points, 2 steps) to 5.8 min (22 atoms, 60 k-points, 2 steps) on 16 vCPUs (Intel Xeon), summing to 15 min.", "r²SCAN+rVV10 single point with band energies, 3 runs (22 atoms, spin-polarised): from 29 s (9 k-points, bands at 9 k-points) to 2.1 min (60 k-points, bands at 58 k-points) on 16 vCPUs (Intel Xeon), summing to 4.5 min.", "r²SCAN+rVV10+SOC single point with band energies (22 atoms, 9 k-points, bands at 9 k-points): 2.4 min on 16 vCPUs (Intel Xeon).", "Together these used 6.9 vCPU-hours."]}}